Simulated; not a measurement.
{"defect": "a vacancy of O", "passivant": "2 H", "place": "0.7 Å into the monoclinic HfO₂ from interface 1, monoclinic HfO₂(001) under amorphous SiO₂", "stack": "monoclinic HfO₂(001) on amorphous SiO₂", "series": ["the passivants of one O vacancy (at O191, a vacancy of O) in a stack of monoclinic HfO₂(001) on amorphous SiO₂, by the passivant", "2 H at the O vacancy of monoclinic HfO₂ in a stack of monoclinic HfO₂(001) on amorphous SiO₂, by its depth at interface 1, monoclinic HfO₂(001) under amorphous SiO₂"], "model": "The clean cell has 267 atoms and is 11.5 × 11.6 Å in the plane. It repeats 13 Å of monoclinic HfO₂ and 14 Å of amorphous SiO₂, with no vacuum. The periodic stack has 13 Å of monoclinic HfO₂(001), at its own lattice, and 14 Å of amorphous SiO₂, with two abrupt interfaces and no hydrogen. The glass was melted and quenched between the crystal's faces, with springs to keep the crystal whole, on the learned potential NEP89, and then annealed on the learned potential PET-MAD, while a restraint kept the layers from polarising along the normal. This one was chosen from 8 that r²SCAN relaxed, by their energies, gaps, built-in fields and odd coordinations. r²SCAN aged it by keeping whichever of 377 local disturbances lowered it, and relaxed its atoms and its period. It is one model of many possible local structures.", "method": "Plane-wave PAW DFT in our DFT code, with waves that fade out about a cutoff of 510 eV and end at 561, the one k-point (¼, ¼, ¼) and 0.01 eV of Gaussian smearing. The meta-GGA r²SCAN and the screened hybrid HSE06 each relaxed all the atoms, at a fixed lattice. The learned potential PET-MAD, which knows no charge, relaxed 34 starts of the bare defect and 56 with the passivant, and proposed their forms. Rough neutral single points, and then the relaxed states' orbitals, suggested which charges could be stable with the Fermi level between about -0.5 and 6.9 eV on HSE06's scale below. No charge past ±4 was tried, nor past ±2 in a cell that differs from the clean one only by an O atom or an added H. r²SCAN relaxed the likeliest forms, and any that were built by rule, with the charge +2, +1 or 0 when bare and +4, +3, +2, +1, 0, −1 or −2 with the passivant. In each charge that the bare defect or the passivated one held, it also relaxed any new form among the lowest two that another learned potential found from those forms and 32 or more distortions. For the bare and the passivated defect that search had two rounds, whose starts and forms are counted together, repeats included. The second had more and other distortions, and handed up to twice as many forms to r²SCAN. HSE06 relaxed the lowest of them, and further starts. Each charge's lowest state was then solved again with a free spin and a search for lower electronic states. A charge counts only if it stays at the defect, and its periodic images are removed by this study's own solution of Komsa and Pasquarello's model for layered dielectrics. The single points are only of the charges that HSE06 holds. So small a cell can't show a shallow level. A layer's band edges are calculated apart, in the same functional on a k-mesh, and lined up by the potential at its inner atoms. They are the bulk material's, and lack a thin layer's confinement, though a monolayer's are those of the lone sheet. A crystal's have r²SCAN's shift from spin–orbit coupling, which nothing else has, and a glass's lie in the tails of its bands. No energy has vibrations or temperature.", "known_errors": "Against 10 measured activation energies of H₂'s reaction with dangling bonds and of the H's loss, with zero-point terms, HSE06 was 0.35 eV off on average (16% of their size). That missed our marks, but beat predicting no change between like cases. The others' mean misses were: HISS 0.36 eV (17%), r²SCAN 0.39 eV (18%). At the Si and Ge of a channel, its barriers counted from H₂ in the gas were on average 0.33 eV too low (21%), and its energies to free an H atom 0.48 eV too high (18%). Some of the measured barriers count from H₂ dissolved in the oxide, which could move that first error by 0.1 eV (6%) either way. Those are all in Si, SiGe, SiC or SiO₂, and no other material's, passivant's or step's energy was checked. r²SCAN's anharmonic X–H stretches were on average 2.6% from 12 measured ones, some of them on free surfaces. That failed our check, as it did no better between like cases than predicting no change. Against 10 measured levels of dangling bonds at Si and SiC under SiO₂, HSE06 was 0.58 eV off on average (28% of the gap). That failed our check, as it did no better between like cases than predicting no change. On Si its +1/0 levels were on average 0.31 eV too low (28%), and its 0/−1 levels 0.13 eV too high (12%). On SiC those of a C adatom over a second-layer C, which may not be the measured centre, were 2.01 eV too high (62%). Against 46 measured levels of main-group defects in bulk crystals, placed in the middle of such stacks' channels, HSE06 gave a value for 43, and was 0.13 eV off on average (7% of the gap). That missed our marks, but beat predicting no change between like cases. Against 24 measured levels of transition metals placed likewise, HSE06 was 0.18 eV off on average (13% of the gap). That passed our check. Against 9 measured levels in insulators, which are less surely assigned, HSE06 gave a value for 7, and was 0.54 eV off on average (8% of the insulator's calculated gap), mostly too low. That missed our marks, but beat predicting no change between like cases. Against 36 measured valence offsets at insulators, HSE06 was 0.73 eV off on average (36% of their size), mostly too low. That missed our marks, but beat predicting no change between like cases. HSE06's isotropic hyperfine couplings were a median of 22% from 9 measured ones. That missed our marks, but beat predicting no change between like cases. This stack's HSE06 barrier for holes from monoclinic HfO₂ into amorphous SiO₂, as a mean over its interfaces, is 0.44 eV (43%) under the median of 2 laboratories' measurements. A 4×4 k-mesh moved r²SCAN's formation energies of seven defects by up to 0.03 eV (about 1%) in a stack on Si that is 12 Å wide, and a Si vacancy's by 0.18 eV (about 5%) in one of 11 Å. The search for forms had one round unless the method says two, and it can miss a lower one, above all in a glass. After one round, a harder search put some charge over 0.1 eV lower in r²SCAN in 18 of 70 random defects, by 0.55 eV on average (19% of those formation energies) and up to 1.3. After two, a third round did so in 8 of 50 others, by 0.47 eV on average (23% of those formation energies) and up to 1.0. A state with fewer than two unpaired electrons had our DFT code's light search for lower electronic states, and its standard one lowered none of 180 such states. In 139 defects, VASP's r²SCAN levels on the same structures differed by 0.02 eV on average (0.8% of the first layer's HSE06 gap). In 73 cases drawn at random, a wider search from another seed found a passivated form over 0.1 eV lower in r²SCAN for 21, by up to 3.44 eV (74% of its binding energy). In 69 cases, VASP's r²SCAN binding energy on the same structures differed by 0.03 eV on average (0.5%).", "notes": ["In HSE06's charge +4 the passivant has left the vacancy's neighbours, and bonds only to O138 and O149. That charge's energies and levels are those of the open vacancy with the passivant beside it.", "In HSE06's charge +3 the passivant has left the vacancy's neighbours, and bonds only to O138 and O149. That charge's energies and levels are those of the open vacancy with the passivant beside it.", "The lone interstitial: In HSE06's charge +1 it brings the new bond O88–H268. In HSE06's charge −1 it brings the new bonds Hf23–H268, Hf33–H268 and Hf38–H268.", "With the passivant: In r²SCAN charge +4 lies 0.47 eV lower, by its relaxation alone, once the defect has moved to a site nearby, which isn't counted here.", "With the passivant: In charge +1 the atoms ended in different forms in HSE06 and r²SCAN, so part of their difference is one of structure.", "With the passivant: In charge +4 it lies 0.5 Å into the amorphous SiO₂ from interface 1, monoclinic HfO₂(001) under amorphous SiO₂.", "With the passivant: In charge +3 it lies 0.6 Å into the amorphous SiO₂ from interface 1, monoclinic HfO₂(001) under amorphous SiO₂."], "conventions": "Edges, levels and orbitals count from each functional's own valence edge of monoclinic HfO₂, where that layer comes nearest to the bare defect, though a lone interstitial inside that layer counts from the edge at its own place. A built-in field makes that edge vary with depth, which moves any energy that changes the charge. A binding energy is what it takes to remove the passivant, and a reaction energy is negative where passivation gives energy off. An energy at an edge or at mid-gap has the Fermi level there in monoclinic HfO₂, and each defect in its lowest held charge. Atoms keep their numbers in the clean stack, added ones follow those, and z runs across the layers. Each near atom is at its periodic image nearest the defect, so a bond may cross the cell's edge. An IAO charge is an atom's charge in our DFT code's intrinsic atomic orbitals.", "band_edges_eV": {"HSE06": {"monoclinic HfO₂": {"valence": 0.0, "conduction": 5.68}, "amorphous SiO₂": {"valence": -0.54, "conduction": 6.93}}, "HISS": {"monoclinic HfO₂": {"valence": 0.0, "conduction": 6.51}, "amorphous SiO₂": {"valence": -0.62, "conduction": 7.92}}, "TASK": {"monoclinic HfO₂": {"valence": 0.0, "conduction": 5.51}, "amorphous SiO₂": {"valence": -0.47, "conduction": 8.02}}, "r²SCAN": {"monoclinic HfO₂": {"valence": 0.0, "conduction": 4.58}, "amorphous SiO₂": {"valence": -0.45, "conduction": 5.91}}, "G₀W₀ from HSE06, in the bulk crystal, on HSE06's scale, with no like correction to the defect's levels": {"known_error": "G₀W₀'s edges aren't shown to be better than the hybrids'. It has no vertex terms or vibrations, its gap of Si is 1.41 eV, or 26% over the 1.12 measured at room temperature, and a start from r²SCAN made seven crystals' gaps 6 to 15% narrower.", "monoclinic HfO₂": {"valence": -0.84, "conduction": 5.76}}}, "binding_energy_eV": {"against 2 free H atoms": {"with both in charge +2": {"HSE06": 4.91, "HISS": 5.18, "r²SCAN": 4.98}, "with both in charge +1": {"HSE06": 3.84, "HISS": 3.89, "r²SCAN": 4.06}, "with both in charge 0": {"HSE06": 5.87, "HISS": 5.99, "r²SCAN": 6.17}, "at the valence edge": {"HSE06": 9.61, "HISS": 10.77, "r²SCAN": 8.03}, "at mid-gap": {"HSE06": 4.91, "HISS": 5.18, "r²SCAN": 4.98}, "at the conduction edge": {"HSE06": 6.18, "HISS": 6.43, "r²SCAN": 6.17}}, "against 2 separate atoms of interstitial H, as found at one place 4.7 Å into the monoclinic HfO₂": {"at mid-gap, where HSE06 gives that the charge +1": {"HSE06": 0.76, "r²SCAN": 1.21}, "at the conduction edge, where HSE06 gives that the charge −1": {"HSE06": 1.14, "r²SCAN": 1.56}}}, "reaction_energy_at_mid-gap_eV": {"exchanging atoms with H₂ molecules": {"HSE06": -0.38, "HISS": -0.65}}, "effect on the gap of monoclinic HfO₂": {"bare, it has a deep level in the gap; with the passivant, it has a deep level in the gap, but in charge +4 the passivant has left the vacancy": ["HSE06", "HISS", "TASK", "r²SCAN"]}, "lowest_held_charges_as_the_Fermi_level_rises_through_that_gap": {"bare": {"HSE06": ["+2", "+1", "0"], "HISS": ["+2", "+1", "0"], "TASK": ["+2", "+1", "0"], "r²SCAN": ["+2", "+1", "0"]}, "passivated": {"HSE06": ["+4", "+2", "0", "−1", "−2"], "HISS": ["+4", "+2", "0", "−1", "−2"], "TASK": ["+4", "+2", "0", "−1", "−2"], "r²SCAN": ["+4", "+2", "0"]}}, "charge_transition_levels_eV": {"bare": {"+2/+1": {"HSE06": 3.91, "HISS": 4.47, "TASK": 3.54, "r²SCAN": 3.13}, "+1/0": {"HSE06": 4.51, "HISS": 5.15, "TASK": 4.19, "r²SCAN": 3.8}}, "passivated": {"+4/+3, which are never the lowest together in HSE06": {"HSE06": 3.33, "HISS": 3.85, "TASK": 2.9, "r²SCAN": 2.55}, "+4/+2": {"HSE06": 2.35, "HISS": 2.79, "TASK": 1.95, "r²SCAN": 1.53}, "+3/+2, which are never the lowest together in HSE06": {"HSE06": 1.37, "HISS": 1.74, "TASK": 1.01, "r²SCAN": 0.5}, "+2/+1, which are never the lowest together in HSE06": {"HSE06": 4.98, "HISS": 5.75, "TASK": 4.55, "r²SCAN": 4.05}, "+2/0": {"HSE06": 3.73, "HISS": 4.4, "TASK": 3.14, "r²SCAN": 2.87}, "+1/0, which are never the lowest together in HSE06": {"HSE06": 2.48, "HISS": 3.05, "TASK": 1.72, "r²SCAN": 1.68}, "0/−1": {"HSE06": 5.51, "HISS": 6.28, "TASK": 4.78, "r²SCAN": 4.74}, "−1/−2": {"HSE06": 5.54, "HISS": 6.31, "TASK": 5.16, "r²SCAN": 4.78}}}, "agreement_of_the_functionals": {"spread_of_the_binding_energy_at_mid-gap": "0.27 eV, or 5% of HSE06's binding energy", "all_give_the_reaction_with_the_elements_one_sign": true}, "bare_at_mid-gap_in_HSE06": [{"charge": "+2", "net_spin_moment_mu_B": 0, "atoms": [{"atom": "Hf44", "bonds_angstrom": {"O121": 2.043, "O104": 2.046, "O97": 2.054, "O118": 2.08, "O135": 2.115, "O149": 2.172}, "iao_charge": 1.58, "iao_charge_in_the_clean_stack": 1.54}, {"atom": "Hf49", "bonds_angstrom": {"O124": 1.923, "O141": 2.015, "O114": 2.037, "O108": 2.096, "O244": 2.182}, "iao_charge": 1.6, "iao_charge_in_the_clean_stack": 1.58}], "distances_across_the_defect_angstrom": {"Hf44–Hf49": 4.09}, "largest_move_of_a_host_atom_angstrom": {"within 5 Å": 0.47, "beyond": 0.18}, "localised_orbitals": [{"eV": 4.91, "spin": "both", "filling": 0.0, "share_on_the_near_atoms": 0.74, "largest_shares": {"Hf49": 0.26, "Hf44": 0.17, "O244": 0.06, "O149": 0.05}}]}], "passivated_in_HSE06": [{"charge": "+4", "net_spin_moment_mu_B": 0, "atoms": [{"atom": "H268", "bonds_angstrom": {"O138": 0.988}, "iao_charge": 0.39}, {"atom": "H269", "bonds_angstrom": {"O149": 0.97}, "iao_charge": 0.43}, {"atom": "Hf44", "bonds_angstrom": {"O121": 1.998, "O104": 2.012, "O97": 2.025, "O118": 2.079, "O135": 2.104, "O149": 2.443}, "iao_charge": 1.58, "iao_charge_in_the_clean_stack": 1.54}, {"atom": "Hf49", "bonds_angstrom": {"O124": 1.92, "O141": 2.024, "O114": 2.04, "O108": 2.109, "O244": 2.148}, "iao_charge": 1.61, "iao_charge_in_the_clean_stack": 1.58}, {"atom": "Hf41", "bonds_angstrom": {"O105": 2.021, "O265": 2.037, "O130": 2.076, "O94": 2.113, "O145": 2.14, "O116": 2.175}, "iao_charge": 1.59, "iao_charge_in_the_clean_stack": 1.59}, {"atom": "O227", "bonds_angstrom": {"Si152": 1.617, "Hf46": 2.012}, "bond_angles_degrees": [135.7], "iao_charge": -0.86, "iao_charge_in_the_clean_stack": -0.88}], "distances_across_the_defect_angstrom": {"Hf44–Hf49": 4.08}, "new_bonds_angstrom": {"O133–Si171": 2.09, "O138–H268": 0.99, "O149–H269": 0.97, "Si161–O249": 1.76}, "broken_bonds_angstrom": {"Hf41–O227": 3.01}, "largest_move_of_a_host_atom_angstrom": {"within 5 Å": 0.92, "beyond": 0.43}, "localised_orbitals": [{"eV": 4.23, "spin": "both", "filling": 0.0, "share_on_the_near_atoms": 0.7, "largest_shares": {"Hf49": 0.25, "Hf44": 0.18, "O124": 0.06, "O244": 0.06}}], "included_correction_for_periodic_images_eV": 0.81}, {"charge": "+3", "net_spin_moment_mu_B": 1, "atoms": [{"atom": "H268", "bonds_angstrom": {"O138": 0.985}, "iao_charge": 0.38}, {"atom": "H269", "bonds_angstrom": {"O149": 0.969}, "iao_charge": 0.43}, {"atom": "Hf44", "bonds_angstrom": {"O121": 1.994, "O97": 2.036, "O118": 2.09, "O135": 2.152, "O104": 2.208, "O149": 2.48}, "iao_charge": 1.42, "iao_charge_in_the_clean_stack": 1.54}, {"atom": "Hf49", "bonds_angstrom": {"O124": 1.972, "O114": 2.022, "O141": 2.063, "O244": 2.167, "O108": 2.281}, "iao_charge": 1.43, "iao_charge_in_the_clean_stack": 1.58}], "distances_across_the_defect_angstrom": {"Hf44–Hf49": 3.63}, "new_bonds_angstrom": {"O138–H268": 0.98, "O149–H269": 0.97, "Si161–O249": 1.77}, "largest_move_of_a_host_atom_angstrom": {"within 5 Å": 0.85, "beyond": 0.41}, "hirshfeld_spins": {"Hf49": 0.37, "Hf44": 0.35}, "hyperfine_couplings_MHz": [{"atom": "Hf44", "isotope": "Hf-177", "isotropic": 326.0, "principal_values": [309.0, 312.8, 356.3]}, {"atom": "Hf49", "isotope": "Hf-177", "isotropic": 305.1, "principal_values": [291.3, 294.2, 329.7]}, {"atom": "O149", "isotope": "O-17", "isotropic": -18.1, "principal_values": [-21.5, -16.4, -16.3]}, {"atom": "O97", "isotope": "O-17", "isotropic": -13.7, "principal_values": [-20.8, -10.3, -10.0]}], "localised_orbitals": [{"eV": 2.12, "spin": "up", "filling": 1.0, "share_on_the_near_atoms": 0.84, "largest_shares": {"Hf49": 0.3, "Hf44": 0.29, "O124": 0.06, "O97": 0.05}}, {"eV": 4.49, "spin": "down", "filling": 0.0, "share_on_the_near_atoms": 0.74, "largest_shares": {"Hf49": 0.28, "Hf44": 0.25, "O124": 0.05}}, {"eV": 4.87, "spin": "up", "filling": 0.0, "share_on_the_near_atoms": 0.39, "largest_shares": {"Hf44": 0.27, "Hf48": 0.1, "Hf46": 0.05, "O118": 0.05}}, {"eV": 4.99, "spin": "up", "filling": 0.0, "share_on_the_near_atoms": 0.37, "largest_shares": {"Hf44": 0.24, "Hf50": 0.1, "O135": 0.04}}], "included_correction_for_periodic_images_eV": 0.52}, {"charge": "+2", "net_spin_moment_mu_B": 0, "atoms": [{"atom": "H268", "bonds_angstrom": {"O149": 0.96}, "iao_charge": 0.41}, {"atom": "H269", "bonds_angstrom": {"Hf49": 1.957, "Hf44": 2.008}, "bond_angles_degrees": [141.6]}, {"atom": "Hf44", "bonds_angstrom": {"H269": 2.008, "O121": 2.039, "O149": 2.081, "O97": 2.085, "O118": 2.111, "O135": 2.166, "O104": 2.169}, "iao_charge": 1.52, "iao_charge_in_the_clean_stack": 1.54}, {"atom": "Hf49", "bonds_angstrom": {"H269": 1.957, "O124": 1.98, "O114": 2.022, "O141": 2.074, "O244": 2.145, "O108": 2.258}, "iao_charge": 1.55, "iao_charge_in_the_clean_stack": 1.58}, {"atom": "Hf41", "bonds_angstrom": {"O265": 1.999, "O105": 2.024, "O130": 2.066, "O145": 2.145, "O94": 2.15, "O116": 2.152}, "iao_charge": 1.58, "iao_charge_in_the_clean_stack": 1.59}, {"atom": "O227", "bonds_angstrom": {"Si152": 1.596, "Hf46": 2.047}, "bond_angles_degrees": [136.0], "iao_charge": -0.88, "iao_charge_in_the_clean_stack": -0.88}, {"atom": "O149", "bonds_angstrom": {"H268": 0.96, "Hf44": 2.081, "Hf46": 2.18}, "bond_angles_degrees": [108.0, 123.9, 127.7], "iao_charge": -0.75, "iao_charge_in_the_clean_stack": -0.86}, {"atom": "Si161", "bonds_angstrom": {"O211": 1.592, "O249": 1.604, "O267": 1.621, "O146": 1.657}, "bond_angles_degrees": [93.2, 104.7, 107.3, 107.6, 114.9, 128.7], "iao_charge": 1.78, "iao_charge_in_the_clean_stack": 1.78}], "distances_across_the_defect_angstrom": {"Hf44–Hf49": 3.74}, "new_bonds_angstrom": {"Hf44–H269": 2.01, "Hf45–O146": 2.61, "Hf46–O94": 2.43, "Hf49–H269": 1.96, "O133–Si171": 2.0, "O149–H268": 0.96, "Si161–O249": 1.6}, "broken_bonds_angstrom": {"Hf41–O227": 3.21, "O149–Si161": 3.04}, "largest_move_of_a_host_atom_angstrom": {"within 5 Å": 1.23, "beyond": 1.34}, "localised_orbitals": [{"eV": 5.61, "spin": "both", "filling": 0.0, "share_on_the_near_atoms": 0.43, "largest_shares": {"Hf49": 0.1, "Hf44": 0.1, "Hf46": 0.05, "Hf42": 0.04}}], "included_correction_for_periodic_images_eV": 0.24, "near_atoms_angstrom": {"H269": [-0.4, -0.26, -0.73], "O242": [0.14, 0.44, 1.69], "O244": [1.92, -0.67, 0.18], "Si189": [1.69, 0.54, 1.26], "Hf49": [0.64, -1.89, -1.03], "Hf44": [-0.73, 1.56, -1.52], "O149": [-2.33, 1.41, -0.19], "O248": [1.79, 2.1, 0.66], "O121": [1.27, 1.8, -1.79], "H268": [-2.33, 1.56, 0.75], "Si178": [-0.81, -0.13, 2.86], "O267": [-2.3, 0.04, 2.2], "O124": [-1.13, -2.45, -1.73], "O114": [1.93, -1.09, -2.36], "O97": [0.42, -3.22], "O135": [-0.44, 3.23, -0.18], "O146": [-2.06, -2.34, 1.19], "Si161": [-3.13, -1.08, 1.36], "O232": [2.58, 0.48, 2.58], "O249": [-3.53, -1.09, -0.19], "O141": [0.78, -3.63, 0.09], "Si171": [0.93, 3.65, 0.61], "O118": [-2.54, 1.24, -2.55], "Hf46": [-4.03, 0.57, -1.28], "O104": [-1.09, 3.38, -2.64], "O108": [1.18, -3.53, -2.49], "O227": [-4.87, 1.38, 0.4], "O211": [-4.43, -1.43, 2.2], "Si152": [5.12, 1.75, 0.88], "O130": [-3.32, 4.13, -1.72], "O145": [4.77, 3.14, 0.07], "O116": [4.27, 3.58, -2.39], "O94": [-4.91, 2.36, -2.67], "Hf41": [-5.36, 4.01, -1.36], "O265": [-5.21, 5.29, 0.16], "O105": [-5.58, 5.61, -2.59]}}, {"charge": "+1", "net_spin_moment_mu_B": 1, "atoms": [{"atom": "H268", "bonds_angstrom": {"O149": 0.968}, "iao_charge": 0.43}, {"atom": "H269", "bonds_angstrom": {"Hf49": 1.935, "Hf44": 1.936}, "bond_angles_degrees": [142.1]}, {"atom": "Hf44", "bonds_angstrom": {"H269": 1.936, "O97": 2.047, "O121": 2.075, "O118": 2.139, "O135": 2.198, "O104": 2.286, "O149": 2.533}, "iao_charge": 1.25, "iao_charge_in_the_clean_stack": 1.54}, {"atom": "Hf49", "bonds_angstrom": {"H269": 1.935, "O124": 1.973, "O114": 2.033, "O141": 2.066, "O244": 2.194, "O108": 2.266}, "iao_charge": 1.55, "iao_charge_in_the_clean_stack": 1.58}], "distances_across_the_defect_angstrom": {"Hf44–Hf49": 3.66}, "new_bonds_angstrom": {"Hf44–H269": 1.94, "Hf49–H269": 1.93, "O149–H268": 0.97, "Si161–O249": 1.76}, "largest_move_of_a_host_atom_angstrom": {"within 5 Å": 0.63, "beyond": 0.65}, "hirshfeld_spins": {"Hf44": 0.47, "Hf46": 0.11}, "hyperfine_couplings_MHz": [{"atom": "Hf44", "isotope": "Hf-177", "isotropic": -58.6, "principal_values": [-79.4, -60.7, -35.7]}, {"atom": "H269", "isotope": "H-1", "isotropic": -23.4, "principal_values": [-34.6, -21.8, -13.7]}, {"atom": "Hf46", "isotope": "Hf-177", "isotropic": -13.2, "principal_values": [-17.8, -14.0, -7.9]}, {"atom": "H268", "isotope": "H-1", "isotropic": 14.3, "principal_values": [12.1, 13.4, 17.5]}], "localised_orbitals": [{"eV": 4.39, "spin": "up", "filling": 1.0, "share_on_the_near_atoms": 0.71, "largest_shares": {"Hf44": 0.35, "H269": 0.11, "O118": 0.09, "Hf46": 0.07}}], "included_correction_for_periodic_images_eV": 0.07}, {"charge": "0", "net_spin_moment_mu_B": 0, "atoms": [{"atom": "H268", "bonds_angstrom": {"Hf49": 1.912, "Hf44": 1.936}, "bond_angles_degrees": [151.6]}, {"atom": "H269", "bonds_angstrom": {"Si189": 1.456}, "iao_charge": -0.21}, {"atom": "Hf44", "bonds_angstrom": {"H268": 1.936, "O121": 2.024, "O118": 2.117, "O97": 2.121, "O135": 2.133, "O149": 2.214, "O104": 2.285}, "iao_charge": 1.55, "iao_charge_in_the_clean_stack": 1.54}, {"atom": "Hf49", "bonds_angstrom": {"H268": 1.912, "O124": 1.984, "O114": 2.032, "O141": 2.063, "O244": 2.12, "O108": 2.194}, "iao_charge": 1.52, "iao_charge_in_the_clean_stack": 1.58}, {"atom": "Si189", "bonds_angstrom": {"H269": 1.456, "O232": 1.6, "O242": 1.634, "O244": 1.634}, "bond_angles_degrees": [101.8, 102.9, 106.8, 111.8, 116.1, 116.6], "iao_charge": 1.55, "iao_charge_in_the_clean_stack": 1.8}, {"atom": "O248", "bonds_angstrom": {"Si171": 1.626, "Hf48": 1.996}, "bond_angles_degrees": [102.6], "iao_charge": -0.88, "iao_charge_in_the_clean_stack": -0.88}], "distances_across_the_defect_angstrom": {"Hf44–Hf49": 3.73}, "new_bonds_angstrom": {"Hf44–H268": 1.94, "Hf49–H268": 1.91, "O133–Si171": 2.07, "Si189–H269": 1.46}, "broken_bonds_angstrom": {"Si189–O248": 2.76}, "largest_move_of_a_host_atom_angstrom": {"within 5 Å": 1.12, "beyond": 0.45}, "localised_orbitals": [{"eV": 0.4, "spin": "both", "filling": 1.0, "share_on_the_near_atoms": 0.85, "largest_shares": {"O248": 0.34, "H269": 0.21, "O242": 0.06, "H268": 0.05}}, {"eV": 6.25, "spin": "both", "filling": 0.0, "share_on_the_near_atoms": 0.37, "largest_shares": {"Hf44": 0.14, "Hf49": 0.05, "H268": 0.04, "Hf43": 0.03}}], "included_correction_for_periodic_images_eV": -0.01}, {"charge": "−1", "net_spin_moment_mu_B": 1, "atoms": [{"atom": "H268", "bonds_angstrom": {"Hf44": 1.898, "Hf49": 1.94}, "bond_angles_degrees": [104.5], "iao_charge": -0.21}, {"atom": "H269", "bonds_angstrom": {"Hf49": 1.934, "Hf44": 1.938}, "bond_angles_degrees": [103.2], "iao_charge": -0.24}, {"atom": "Hf44", "bonds_angstrom": {"H268": 1.898, "H269": 1.938, "O121": 2.115, "O97": 2.158, "O118": 2.182, "O135": 2.244, "O149": 2.357, "O104": 2.378}, "iao_charge": 1.13, "iao_charge_in_the_clean_stack": 1.54}, {"atom": "Hf49", "bonds_angstrom": {"H269": 1.934, "H268": 1.94, "O124": 2.052, "O114": 2.078, "O244": 2.225, "O141": 2.263}, "iao_charge": 1.37, "iao_charge_in_the_clean_stack": 1.58}, {"atom": "O108", "bonds_angstrom": {"Hf43": 2.091, "Hf33": 2.093, "Hf39": 2.099}, "bond_angles_degrees": [108.0, 109.8, 138.3], "iao_charge": -0.77, "iao_charge_in_the_clean_stack": -0.82}], "distances_across_the_defect_angstrom": {"Hf44–Hf49": 3.04}, "new_bonds_angstrom": {"Hf44–H268": 1.9, "Hf44–H269": 1.94, "Hf49–H268": 1.94, "Hf49–H269": 1.93}, "broken_bonds_angstrom": {"Hf49–O108": 3.06}, "largest_move_of_a_host_atom_angstrom": {"within 5 Å": 0.54, "beyond": 0.14}, "hirshfeld_spins": {"Hf44": 0.38, "Hf49": 0.28}, "hyperfine_couplings_MHz": [{"atom": "Hf49", "isotope": "Hf-177", "isotropic": 57.0, "principal_values": [39.5, 51.6, 80.0]}, {"atom": "Hf44", "isotope": "Hf-177", "isotropic": 23.3, "principal_values": [16.2, 16.6, 37.0]}, {"atom": "H268", "isotope": "H-1", "isotropic": -18.9, "principal_values": [-28.9, -21.7, -6.1]}, {"atom": "H269", "isotope": "H-1", "isotropic": -16.5, "principal_values": [-26.6, -18.9, -3.9]}], "localised_orbitals": [{"eV": 1.08, "spin": "up", "filling": 1.0, "share_on_the_near_atoms": 0.85, "largest_shares": {"H268": 0.24, "O124": 0.21, "H269": 0.14, "O97": 0.06}}, {"eV": 1.13, "spin": "down", "filling": 1.0, "share_on_the_near_atoms": 0.86, "largest_shares": {"H268": 0.25, "O124": 0.2, "H269": 0.14, "O97": 0.06}}, {"eV": 4.76, "spin": "up", "filling": 1.0, "share_on_the_near_atoms": 0.88, "largest_shares": {"Hf44": 0.28, "Hf49": 0.2, "H269": 0.09, "H268": 0.08}}], "included_correction_for_periodic_images_eV": 0.02}, {"charge": "−2", "net_spin_moment_mu_B": 0, "atoms": [{"atom": "H268", "bonds_angstrom": {"Hf44": 1.919, "Hf49": 1.927}, "bond_angles_degrees": [99.4], "iao_charge": -0.21}, {"atom": "H269", "bonds_angstrom": {"Hf49": 1.892, "Hf44": 1.914}, "bond_angles_degrees": [100.9], "iao_charge": -0.23}, {"atom": "Hf44", "bonds_angstrom": {"H269": 1.914, "H268": 1.919, "O121": 2.129, "O97": 2.167, "O135": 2.192, "O118": 2.199, "O104": 2.341, "O149": 2.467}, "iao_charge": 1.1, "iao_charge_in_the_clean_stack": 1.54}, {"atom": "Hf49", "bonds_angstrom": {"H269": 1.892, "H268": 1.927, "O114": 2.062, "O124": 2.086, "O244": 2.159}, "iao_charge": 1.13, "iao_charge_in_the_clean_stack": 1.58}, {"atom": "Hf43", "bonds_angstrom": {"O129": 2.011, "O141": 2.063, "O108": 2.066, "O93": 2.109, "O111": 2.142, "O253": 2.211}, "iao_charge": 1.59, "iao_charge_in_the_clean_stack": 1.63}, {"atom": "O133", "bonds_angstrom": {"Si157": 1.635, "Si171": 1.769, "Hf50": 2.308}, "bond_angles_degrees": [93.5, 97.9, 162.1], "iao_charge": -0.89, "iao_charge_in_the_clean_stack": -0.87}, {"atom": "O108", "bonds_angstrom": {"Hf43": 2.066, "Hf39": 2.076, "Hf33": 2.094}, "bond_angles_degrees": [109.6, 110.4, 136.0], "iao_charge": -0.77, "iao_charge_in_the_clean_stack": -0.82}, {"atom": "O141", "bonds_angstrom": {"Si157": 1.607, "Hf43": 2.063}, "bond_angles_degrees": [109.7], "iao_charge": -0.9, "iao_charge_in_the_clean_stack": -0.86}], "distances_across_the_defect_angstrom": {"Hf44–Hf49": 2.93}, "new_bonds_angstrom": {"Hf44–H268": 1.92, "Hf44–H269": 1.91, "Hf49–H268": 1.93, "Hf49–H269": 1.89, "O133–Si171": 1.77}, "broken_bonds_angstrom": {"Hf43–O133": 2.92, "Hf49–O108": 3.17, "Hf49–O141": 3.02}, "largest_move_of_a_host_atom_angstrom": {"within 5 Å": 0.72, "beyond": 0.51}, "localised_orbitals": [{"eV": 1.09, "spin": "both", "filling": 1.0, "share_on_the_near_atoms": 0.84, "largest_shares": {"H269": 0.14, "O97": 0.06}}, {"eV": 4.31, "spin": "both", "filling": 1.0, "share_on_the_near_atoms": 0.78, "largest_shares": {"Hf49": 0.24, "Hf44": 0.17, "Hf38": 0.14, "H268": 0.07}}], "included_correction_for_periodic_images_eV": 0.11}], "hydrogen's_vibrations_in_r²SCAN": {"charge": "+2", "stretches_with_only_that_bond's_atoms_moving_per_cm": [{"bond": "O149–H268", "length_angstrom": 0.963, "with_H": {"harmonic": 3796, "anharmonic_fundamental": 3623}, "with_D": {"harmonic": 2763, "anharmonic_fundamental": 2671}}], "harmonic_modes_of_its_H_with_all_other_atoms_held_per_cm": [521, 810, 832, 933, 1657, 3689], "their_zero_point_energy_eV": {"H": 0.523, "D": 0.37}}, "higher_forms_with_the_passivant": {"charge +4": {"HSE06": [{"eV_higher": 0.25, "net_spin_moment_mu_B": 0, "new_bonds_angstrom": {"O227–H269": 1.04, "O249–H268": 0.97}, "broken_bonds_angstrom": {"Hf41–O227": 3.64}}], "r²SCAN": [{"eV_higher": 0.2, "net_spin_moment_mu_B": 0, "new_bonds_angstrom": {"O211–H269": 1.38, "O227–H269": 1.05, "O249–H268": 0.97}, "broken_bonds_angstrom": {"Hf41–O227": 3.6}}, {"net_spin_moment_mu_B": 0, "new_bonds_angstrom": {"Hf45–O146": 2.82, "Hf46–O94": 2.45, "O133–Si171": 1.98, "O149–H269": 0.97, "Si161–O249": 1.68, "O211–H268": 0.97}, "broken_bonds_angstrom": {"Hf41–O227": 3.16}}, {"eV_higher": 0.7, "net_spin_moment_mu_B": 0, "new_bonds_angstrom": {"O149–H269": 0.97, "O249–H268": 0.97}, "broken_bonds_angstrom": {"Hf39–O124": 2.94}}, {"eV_higher": 0.85, "net_spin_moment_mu_B": 0, "new_bonds_angstrom": {"Hf45–O146": 2.56, "Hf46–O94": 2.67, "O133–Si171": 1.87, "O149–H268": 0.97, "Si161–O249": 1.61, "O244–H269": 1.05}, "broken_bonds_angstrom": {"Hf41–O227": 3.23, "Hf42–O244": 3.05, "Hf47–O105": 2.96, "O149–Si161": 2.97}}, {"eV_higher": 1.77, "net_spin_moment_mu_B": 0, "new_bonds_angstrom": {"O97–H269": 1.0, "O244–H268": 1.04}}]}, "charge +3": {"r²SCAN": [{"eV_higher": 0.41, "net_spin_moment_mu_B": 1, "new_bonds_angstrom": {"Hf46–O94": 2.41, "O133–Si171": 2.06, "O149–H269": 0.97, "Si161–O249": 1.69, "O211–H268": 0.97}, "broken_bonds_angstrom": {"Hf41–O227": 3.13}}, {"eV_higher": 0.62, "net_spin_moment_mu_B": 1, "new_bonds_angstrom": {"O149–H269": 0.98, "O249–H268": 0.97}}, {"eV_higher": 0.89, "net_spin_moment_mu_B": 1, "new_bonds_angstrom": {"Hf46–O94": 2.68, "O133–Si171": 1.94, "O149–H268": 0.97, "Si161–O249": 1.74, "O244–H269": 0.98}, "broken_bonds_angstrom": {"Hf41–O227": 2.94}}, {"eV_higher": 1.37, "net_spin_moment_mu_B": 1, "new_bonds_angstrom": {"O97–H269": 0.97, "O121–H268": 0.97}}, {"eV_higher": 1.48, "net_spin_moment_mu_B": 1, "new_bonds_angstrom": {"O121–H269": 0.97, "O244–H268": 0.98}}]}, "charge +2": {"HSE06": [{"eV_higher": 0.03, "net_spin_moment_mu_B": 0, "new_bonds_angstrom": {"Hf44–H269": 1.96, "Hf46–O94": 2.81, "Hf49–H269": 1.97, "O149–H268": 0.97, "Si161–O249": 1.76}}], "r²SCAN": [{"eV_higher": 0.05, "net_spin_moment_mu_B": 0, "new_bonds_angstrom": {"Hf44–H269": 1.95, "Hf46–O94": 2.76, "Hf49–H269": 1.96, "O149–H268": 0.97, "Si161–O249": 1.76}}, {"eV_higher": 0.2, "net_spin_moment_mu_B": 0, "new_bonds_angstrom": {"Hf44–H269": 2.0, "Hf49–H269": 1.92, "O124–H268": 0.96}}, {"eV_higher": 0.55, "net_spin_moment_mu_B": 0, "new_bonds_angstrom": {"Hf44–H268": 2.0, "Hf49–H268": 1.96, "O244–H269": 0.98}}, {"eV_higher": 0.61, "net_spin_moment_mu_B": 0, "new_bonds_angstrom": {"Hf44–H269": 1.93, "Hf49–H269": 1.97, "O121–H268": 0.97}}, {"eV_higher": 0.74, "net_spin_moment_mu_B": 0, "new_bonds_angstrom": {"Hf44–H269": 2.28, "Hf49–H269": 2.22, "H268–H269": 0.76}}, {"eV_higher": 0.9, "net_spin_moment_mu_B": 0, "new_bonds_angstrom": {"Hf44–H269": 1.94, "Hf49–H269": 1.94, "O135–H268": 0.98}}, {"eV_higher": 2.65, "net_spin_moment_mu_B": 0, "new_bonds_angstrom": {"Hf46–O94": 2.72, "O138–H268": 0.98, "O149–H269": 0.97, "Si161–O249": 1.77}}, {"eV_higher": 3.1, "net_spin_moment_mu_B": 0, "new_bonds_angstrom": {"Hf46–O94": 2.4, "O133–Si171": 2.04, "O149–H269": 0.97, "Si161–O249": 1.69, "O211–H268": 0.97}, "broken_bonds_angstrom": {"Hf41–O227": 3.09}}, {"eV_higher": 3.19, "net_spin_moment_mu_B": 0, "new_bonds_angstrom": {"O149–H269": 0.98, "O249–H268": 0.97}}, {"eV_higher": 3.37, "net_spin_moment_mu_B": 0, "new_bonds_angstrom": {"Hf46–O94": 2.6, "O133–Si171": 1.94, "O149–H268": 0.97, "Si161–O249": 1.75, "O244–H269": 0.98}}, {"eV_higher": 3.91, "net_spin_moment_mu_B": 0, "new_bonds_angstrom": {"O121–H269": 0.97, "O244–H268": 0.98}}]}, "charge +1": {"HSE06": [{"eV_higher": 0.04, "net_spin_moment_mu_B": 1, "new_bonds_angstrom": {"Hf44–H269": 1.95, "Hf49–H268": 2.16, "H268–H269": 0.91}}], "r²SCAN": [{"eV_higher": 0.07, "net_spin_moment_mu_B": 1, "new_bonds_angstrom": {"Hf44–H269": 2.25, "Hf49–H268": 1.92, "H268–H269": 0.91}}, {"eV_higher": 0.13, "net_spin_moment_mu_B": 1, "new_bonds_angstrom": {"Hf44–H269": 1.93, "Hf49–H269": 1.93, "O149–H268": 0.97, "Si161–O249": 1.76}}, {"eV_higher": 0.2, "net_spin_moment_mu_B": 1, "new_bonds_angstrom": {"Hf44–H268": 1.98, "Hf49–H269": 2.09, "H268–H269": 0.96}}]}, "charge 0": {"HSE06": [{"eV_higher": 0.08, "net_spin_moment_mu_B": 0, "new_bonds_angstrom": {"Hf44–H268": 1.93, "Hf44–H269": 1.95, "Hf49–H268": 1.96, "Hf49–H269": 1.96}, "broken_bonds_angstrom": {"Hf49–O108": 2.93}}], "r²SCAN": [{"eV_higher": 0.12, "net_spin_moment_mu_B": 0, "new_bonds_angstrom": {"Hf44–H268": 1.92, "Hf44–H269": 1.95, "Hf49–H268": 1.95, "Hf49–H269": 1.96}, "broken_bonds_angstrom": {"Hf49–O108": 2.95}}, {"eV_higher": 3.0, "net_spin_moment_mu_B": 0, "new_bonds_angstrom": {"Hf44–H269": 1.92, "Hf49–H269": 1.92, "O149–H268": 0.97, "Si161–O249": 1.75}}, {"eV_higher": 3.24, "net_spin_moment_mu_B": 0, "new_bonds_angstrom": {"Hf44–H269": 1.99, "Hf49–H269": 1.96, "O244–H268": 0.98}}]}, "charge −1": {"r²SCAN": [{"eV_higher": 0.27, "net_spin_moment_mu_B": 1, "new_bonds_angstrom": {"Hf35–H268": 2.13, "Hf44–H268": 1.91, "Hf44–H269": 1.93, "Hf49–H269": 2.0}}]}, "charge −2": {"r²SCAN": [{"eV_higher": 0.41, "net_spin_moment_mu_B": 0, "new_bonds_angstrom": {"Hf44–H268": 1.87, "Hf44–H269": 2.33, "Hf49–H268": 1.91, "Si189–H269": 1.56}}]}}, "run_times": ["r²SCAN relaxation in our DFT code, 64 runs (266 to 268 atoms): 122 to 2,166 s each on 16 vCPUs (AMD EPYC, AMD EPYC 9755, AMD EPYC 9R45, Intel Xeon, Intel Xeon 6975P-C).", "search of the defect's forms with the learned potential PET-MAD, 6 runs (266 to 268 atoms): 150 to 553 s each on 16 vCPUs (AMD EPYC).", "r²SCAN single point with a search for lower states in our DFT code, 13 runs (266 to 268 atoms): 174 to 584 s each on 32 vCPUs (AMD EPYC, AMD EPYC 9755, Intel Xeon).", "r²SCAN rough single points on the proposed forms in our DFT code, 12 runs (266 to 268 atoms): 48 to 324 s each on 16 vCPUs (AMD EPYC, AMD EPYC 9R45, Intel Xeon 6975P-C).", "relaxations with a learned potential, and not DFT, 24 runs (266 to 268 atoms): 8 to 24 s each on one shared H100.", "HSE06 relaxation in our DFT code, 4 runs (266 to 267 atoms): 339 to 890 s each on 32 vCPUs (AMD EPYC).", "HSE06 single point with a search for lower states in our DFT code, 5 runs (266 to 268 atoms): 60 to 67 s each on one H200.", "HSE06 single point with a search for lower states in our DFT code, 9 runs (266 to 268 atoms): 63 to 87 s each on one H100.", "HISS single point with a search for lower states in our DFT code, 3 runs (266 to 267 atoms): 87 to 106 s each on one H200.", "HISS single point with a search for lower states in our DFT code (266 atoms): 79 s on one H100.", "TASK single point with a search for lower states in our DFT code, 10 runs (266 to 268 atoms): 181 to 943 s each on 32 vCPUs (AMD EPYC, Intel Xeon).", "TASK single point with a search for lower states in our DFT code (267 atoms): 20 s on one H200.", "r²SCAN relaxation in our DFT code, 18 runs (268 atoms): 16 to 30 s each on one H100.", "r²SCAN single point with a search for lower states in our DFT code, 2 runs (268 atoms): 19 to 20 s each on one H100.", "HSE06 relaxation in our DFT code, 12 runs (268 atoms): 23 to 72 s each on one H100.", "HISS single point with a search for lower states in our DFT code, 7 runs (268 atoms): 1,844 to 3,534 s each on 32 vCPUs (AMD EPYC, Intel Xeon).", "r²SCAN displacements of hydrogen in our DFT code (268 atoms): 1,086 s on 16 vCPUs (AMD EPYC).", "HSE06 relaxation in our DFT code, 5 runs (268 atoms): 22 to 36 s each on one H200."]}